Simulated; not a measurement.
{"formula": "Nb2Pd", "space_group": "Fmmm", "property": "optical response and colour of a metal", "method": {"name": "r²SCAN", "program": "dft", "known_error": "In our tests on 21 metals, its reflectance near 633 nm missed the measured one by 4 percentage points in the median, but by 19 to 28 in copper, TiN and AuAl₂, and in an earlier test by 38 in VN."}, "notes": ["The spectrum is that of independent particles, without local fields or spin–orbit coupling. The free electrons' damping isn't calculated, but taken as 0.1 eV. The transitions between bands are smeared by 0.1 eV, and their lifetimes, which would smooth peaks and dips, are left out.", "A reflectance is a flat surface's at normal incidence, and the colour is that of its mirror reflection in daylight. They and ε are means over polarisations. The film is free-standing and has that mean ε, and the sunlight is AM1.5G. The sphere is far smaller than the wavelength, and a value for a range is a mean over photon energy.", "The lowest plasmon is taken as the first energy at which ε₁ rises through zero with an ε₂ under 2, or under 5 if that zero is sharp. The strongest peak of energy loss can lie far higher. Over 8 eV ε₁ often grazes zero, so the plasmon can be many eV wide, and another zero could have counted. Its energy hasn't been tested against measurement."], "structure": {"cell": {"a": 3.603, "b": 4.281, "c": 13.051}, "sites": [["Nb", "8i", 0, 0, 0.3375], ["Pd", "4a", 0, 0, 0]], "relaxed_in": "r²SCAN", "starting_structure": "a calculated one from the Materials Project"}, "values": {"unscreened_plasma_energy_of_free_electrons_eV": 5.97, "least_unscreened_plasma_energy_over_polarisations_eV": 5.22, "polarisation_of_plasmon_and_onset": "along a", "lowest_plasmon_eV": 11.14, "interband_onset_eV": null, "reflectance_percent": {"450 nm": 59, "550 nm": 65, "633 nm": 67, "650 nm": 67}, "permittivity_at_633_nm": {"ε1": -10, "ε2": 32}, "interband_ε2": {"0.5 eV": 59, "0.75 eV": 50, "1 eV": 43, "1.25 eV": 45, "1.5 eV": 44, "2 eV": 31, "3 eV": 17, "5 eV": 12}, "plasmonic_quality_−ε1/ε2_at_633_nm": 0.32, "colour_CIELAB": {"L*": 84, "a*": 0, "b*": 5, "C*": 5}, "sunlight_absorbed_by_an_opaque_piece_percent": 34, "daylight_through_a_10_nm_film_percent": 16, "width_of_hyperbolic_range_eV": 0.0, "absorption_of_a_small_sphere_in_water_um2_per_um3": {"400 to 700 nm": 12, "700 to 1350 nm": 3.2}, "mean_interband_ε2_from_800_to_2500_nm": 47}, "ground_state": {"method": "r²SCAN", "program": "dft", "energy_above_hull_meV_per_atom": 0, "magnetic_order": "none"}, "notes_on_the_results": {"notes": ["The free electrons' plasma energy is 5.97 eV (7.2 along a, 5.2 along b and 5.2 along c). The plasmon is given for light polarised along a, where the crystal conducts best. With the transitions between bands, the lowest plasmon lies at 11.14 eV, where that polarisation's ε₁ rises through zero and ε₂, with the free electrons' part, is 1.7.", "Up to 8 eV, the mean ε₂ of the transitions between bands has a local peak of 19 at 4.0 eV. For light polarised along a, the ε₂ of the transitions between bands is already over 1 at 0.3 eV, the lowest energy that is looked at, so no onset is given. A clear window, in which it stays under 1 just above the plasmon, is looked for only where the plasmon lies under 5 eV.", "At 633 nm, depending on the polarisation, it reflects 64% along a, 68% along b and 68% along c, a contrast of 4 points.", "The absorption of a small sphere of it in water has no strong, clear peak between 0.5 and 5 eV, but rises to 37 μm² per μm³ by 5 eV. The sphere's plasmon needs ε₁ near −3.5 and a small ε₂.", "From 3.15 eV to 4.06 eV, ε₁ is negative for one polarisation and positive for another, and that is the widest of several such stretches. But to count as hyperbolic it has to be larger in size than ε₂ in both, and no such range is 0.05 eV wide. Within that stretch it comes nearest at 3.48 eV, where ε is −2.8 + 18i along a, −3.3 + 16i along b and 2.6 + 13i along c."]}, "run_times": {"this_property": ["r²SCAN single point with independent-particle optics (3 atoms, 1,152 k-points, 31 empty bands): 2.4 min on 4 vCPUs (AMD EPYC)."]}}